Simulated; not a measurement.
{"step": "HfH(NH)* → HfH* + NH*", "face": "HfN(100)", "about": "Part of a network of reactions for the thermal atomic layer deposition of HfN on itself. The slab was cut from the crystal at rev-vdW-DF2's lattice (a = 4.529 Å), and is 6.9 Å thick, with its lowest 50% of atoms held and Hf and N outermost. In rev-vdW-DF2 it had the lowest surface energy of 6 endings with the film's own formula, of 6 low-index faces that aren't polar, each in its smallest cell. In rev-vdW-DF2's tests of this slab with Cl, CO and an adatom, a finer k-mesh than the energies' moved an energy of adsorption by up to 0.02 eV (1.1%), a wider cell (where the site was the same) by 0.01 eV (0.6%), and more held layers by 0.07 eV (3.0%), where the percentages are of those energies' mean size. Its low work function can bring the program's warning of density in the vacuum, but 7.5 Å more vacuum moved the energies of NH₃, NH₂ and Br by at most 0.001 eV (0.1% of their binding). Vibrations are taken on a rigid slab, so by the reduced mass the stretch of a bond to one of its N, other than H's, can be a quarter or more too low.", "method": "Plane-wave PAW DFT in our DFT code. rev-vdW-DF2 made the structures and vibrations, from starts that learned potentials proposed, and r²SCAN+rVV10, optB88-vdW and RPBE are single points on those structures. optB88-vdW is close kin to rev-vdW-DF2, so their agreement shows little, and RPBE has no dispersion, so it binds large fragments too weakly. A star marks what is adsorbed. Each fragment is alone in its cell on a clean face, where a film that grows is crowded and rough. Energies are electronic, with no zero-point energy unless they say so. The slab is Hf40N40, with its lowest 40 atoms held, in a cell of 1.03 nm² by 25 Å, with a dipole correction. Its k-mesh is 2×2 shifted for structures and 3×3 for energies, which are extrapolated from a Gaussian smearing of 0.2 eV. Each energy had a search for lower electronic states. rev-vdW-DF2's also tested for a magnet, and the other methods have spin only where it found one. Wavenumbers are with the slab held still, so by the reduced mass the stretch of a bond to one of its atoms is too low, by up to about half where that atom is much the lighter. Reactants and products are each at their lowest found, and apart, from runs that aren't among those timed here. Atoms count as bonded within 1.22 times the sum of their covalent radii plus 0.1 Å, and hollows of different stacking aren't told apart.", "search": "The learned potential PET-MAD began 18 scans and 40 guesses with the bonds half made, and refined the lowest, which it also tried at 24 other places. Another learned potential climbed from 32 copies of the lowest tops. DFT tried 4 of the lowest paths, and a lower one may exist. Moves between sites and conformers are taken to be faster than the step. One calculator jumped between all these structures, which is the likely cause of any warning on its trajectory's energy.", "known_errors": ["Against 15 barriers of small molecules on Ru, Rh, Ir and NiAl, derived from measurements (three are those of functionals that match molecular beams, one of them RPBE), the mean absolute error was 0.41 eV (46% of the mean size) in rev-vdW-DF2, 0.50 (55%) in r²SCAN+rVV10, 0.35 (39%) in optB88-vdW and 0.16 (18%) in RPBE. On average rev-vdW-DF2 put the 7 from the gas 0.56 eV (77%) too low, the 5 splittings on the surface 0.29 eV (31%) too low and the 3 recombinations 0.28 eV (22%) too high. In rev-vdW-DF2, 29 differences between them of over 0.2 eV (0.87 on average) were 58% off, and 86% had the right sign. So rev-vdW-DF2 missed our pass mark (0.2 eV and 25%, with differences under 50% off and 85% right in sign). RPBE met it. Trends between faces are barely tested. No measured case had a halogen, a precursor or a large ligand, or was on Mo or a silicide.", "In all 26 whole reactions that were checked against tabulated enthalpies (of metal halides, carbonyls and RuO₄), all four methods put the way from the gaseous precursor to the film too far uphill, by a mean 1.6 to 1.9 eV a molecule (47% to 57% of the mean size). Their spread doesn't show this error, and how it's shared among the steps is unknown.", "A random 162 steps were searched again on PET-MAD alone, about three times as hard and from another seed. In rev-vdW-DF2 its top was over 0.1 eV lower (about 14% of a typical barrier) in 24, and that much higher in 11. Only 10 of the lower ones were converged saddles that lead to the products, and those were at most 0.5 eV lower.", "As a test of the program alone, VASP made r²SCAN+rVV10 single points on the same structures for 1099 steps of smaller fragments without spin. Its barriers differed from our DFT code's by a mean 0.004 eV (0.6% of their mean size), and by at most 0.03."], "outcome": "The top is a saddle that was converged on DFT's forces, with a negative curvature along its mode. DFT relaxations from its two sides gave the structures before and after it. Those could stop at 0.05 eV/Å, so either may be a shelf and no true minimum.", "top_above_the_reactants_eV": {"rev-vdW-DF2": 2.37, "r²SCAN+rVV10": 2.46, "optB88-vdW": 2.33, "RPBE": 2.4, "range": "0.13 eV, 5% of their mean size (0.13 eV without RPBE)"}, "reaction_energy_eV": {"rev-vdW-DF2": 2.25, "r²SCAN+rVV10": 2.17, "optB88-vdW": 2.15, "RPBE": 2.02, "range": "0.23 eV, 11% of their mean size (0.10 eV without RPBE)", "signs": "agree"}, "rates": {"about": "By transition-state theory, at kT/h over the highest in free energy of the top and the two sides, with no tunnelling, diffusion or count of equivalent paths. Where two fragments meet, a constant is per site, and is to be multiplied by both coverages. The adsorbate's atoms vibrate harmonically on a rigid slab, with imaginary modes and those under 50 cm⁻¹ raised to that, which understates the entropy of what is loosely bound.", "°C": [200, 300, 400], "forward": {"rev-vdW-DF2_zero_point_change_to_the_top_eV": -0.01, "rev-vdW-DF2_prefactor_over_the_top_at_300_°C_per_s": "3.7e+12", "log10_rate_constant_per_s": {"rev-vdW-DF2": [-12.6, -8.2, -5.1], "r²SCAN+rVV10": [-13.5, -9.0, -5.7], "optB88-vdW": [-12.2, -7.8, -4.8], "RPBE": [-12.9, -8.5, -5.3], "range": [1.3, 1.2, 0.9], "range_without_RPBE": [1.3, 1.2, 0.9]}}, "backward": {"rev-vdW-DF2_zero_point_change_to_the_top_eV": -0.02, "rev-vdW-DF2_prefactor_over_the_top_at_300_°C_per_s": "1.7e+12", "log10_rate_constant_per_s": {"rev-vdW-DF2": [11.2, 11.3, 11.5], "r²SCAN+rVV10": [9.3, 9.8, 10.2], "optB88-vdW": [10.5, 10.8, 11.0], "RPBE": [8.3, 9.0, 9.5], "range": [2.9, 2.3, 2.0], "range_without_RPBE": [1.9, 1.5, 1.3]}}}, "in_rev-vdW-DF2": {"apart": {"HfH(NH)*": "Hf to 4 Hf and 1 N; H to 1 Hf; N to 1 Hf", "HfH*": "Hf to 4 Hf and 1 N; H to 1 Hf", "NH*": "N to 1 Hf"}, "along_the_path": {"before": {"eV_against_the_top_on_the_structures_mesh": -2.36, "parting_Hf1–N3_Å": 1.98, "bonded": "Hf to 4 Hf and 1 N; H to 1 Hf; N to 1 Hf"}, "top": {"eV_against_the_top_on_the_structures_mesh": 0.0, "parting_Hf1–N3_Å": 3.07, "bonded": "Hf to 4 Hf and 1 N; H to 1 Hf; N to 2 Hf"}, "after": {"eV_against_the_top_on_the_structures_mesh": -0.06, "parting_Hf1–N3_Å": 3.62, "bonded": "Hf to 4 Hf and 1 N; H to 1 Hf; N to 2 Hf"}}, "at_the_top": {"bonds_to_the_slab_Å": {"Hf1–N(s)": [2.08], "Hf1–Hf(s)": [2.93, 3.03, 3.17, 3.17], "H2–Hf(s)": [2.03], "N3–Hf(s)": [2.12, 2.36]}, "own_bonds_Å": {"Hf1–H2": 1.96, "N3–H4": 1.04}, "bader_charge_e": -1.01, "bader_charges_e": {"Hf1": 0.75, "H2": -0.62, "N3": -1.39, "H4": 0.26}, "work_function_eV": {"clean": 2.87, "with_it": 3.2}, "d_band_centre_of_the_bonded_atoms_when_clean_eV": 1.44, "largest_move_of_a_slab_atom_Å": 0.32, "wavenumbers_cm-1": "149i 72 87 156 252 488 527 534 763 1064 1334 3224", "structure_Å": "Hf1 0.00 0.00 2.02; H2 0.97 1.70 1.97; N3 -2.05 -2.26 1.74; H4 -2.47 -1.50 2.30; Hf(s) -1.87 1.14 -0.07; Hf(s) -0.81 -2.01 0.05; Hf(s) 2.24 -0.96 -0.02; Hf(s) 1.24 2.11 0.00; N(s) 0.18 0.08 -0.06; Hf(s) -3.66 -2.89 0.13"}}, "run_times": ["a search for a fragment's poses with the learned potential PET-MAD (84 atoms): 191 s on 16 vCPUs (Intel Xeon).", "a search for a step's saddles with the learned potential PET-MAD (84 atoms): 840 s on 16 vCPUs (Intel Xeon).", "rev-vdW-DF2 search for a saddle and its ends in our DFT code, with the learned potential PET-MAD choosing the steps, 2 runs (84 atoms): 728 to 2,968 s each on 16 vCPUs (AMD EPYC, Intel Xeon).", "rev-vdW-DF2 relaxation of a slab in our DFT code (80 atoms): 41 s on 16 vCPUs (AMD EPYC).", "rev-vdW-DF2 single point on a slab in our DFT code, with a search for lower electronic states, 3 runs (80 to 84 atoms): 50 to 641 s each on 16 vCPUs (AMD EPYC, Intel Xeon).", "r²SCAN+rVV10 single point on a slab in our DFT code, with a search for lower electronic states, 2 runs (80 to 84 atoms): 185 to 240 s each on 16 vCPUs (AMD EPYC).", "optB88-vdW single point on a slab in our DFT code, with a search for lower electronic states, 2 runs (80 to 84 atoms): 68 to 140 s each on 16 vCPUs (AMD EPYC, Intel Xeon).", "RPBE single point on a slab in our DFT code, with a search for lower electronic states, 2 runs (80 to 84 atoms): 60 to 64 s each on 16 vCPUs (AMD EPYC).", "searches for saddles and their ends with a learned potential, and not DFT (84 atoms): 11 s on one shared H100.", "rev-vdW-DF2 force constants of an adsorbate by finite differences in our DFT code (84 atoms): 404 s on 16 vCPUs (AMD EPYC)."]}